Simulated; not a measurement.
{"formula": "KAs4O6Br", "space_group": "P6/mmm", "property": "band gap", "method": {"name": "HSE06, without phonons or spin–orbit coupling, but for the values that name the coupling", "program": "dft"}, "values": {"band_gap_eV": 4.31, "gap_type": "indirect", "valence_top_at": "L", "conduction_bottom_at": "K", "least_direct_gap_eV": 4.6, "least_direct_gap_at": "Γ", "band_gap_with_spin_orbit_eV": 4.25}, "structure": {"cell": {"a": 5.252, "c": 8.805}, "sites": [["K", "1a", 0, 0, 0], ["As", "4h", "1/3", "2/3", 0.2908], ["O", "6i", 0.5, 0, 0.1799], ["Br", "1b", 0, 0, 0.5]], "relaxed_in": "r²SCAN+rVV10", "starting_structure": "a measured one from the Crystallography Open Database"}, "ground_state": {"method": "r²SCAN+rVV10", "program": "dft", "energy_above_hull_meV_per_atom": 0, "band_gap_eV": 3.66, "magnetic_order": "none"}, "notes_on_the_results": {"notes": ["The gap with spin–orbit coupling is HSE06's, less the 0.06 eV that the coupling takes from the gap in r²SCAN on this structure."], "on_the_method": {"known_error": "In our tests on crystals other than halides to which it gave 4 to 6 eV, HSE06 missed 14 measured band gaps by 0.4 eV on average, nearly always too narrow, and 28 edges of absorption by as much, either way."}}, "run_times": {"this_property": ["HSE06 single point with band energies (12 atoms, 48 k-points, bands at 5 k-points): 18 s on 16 vCPUs (AMD EPYC).", "r²SCAN single point, 2 runs (12 atoms): 6 s (75 k-points) and 7 s (245 k-points) on 4 vCPUs (AMD EPYC).", "r²SCAN single point with band energies, 2 runs (12 atoms, 75 k-points): 9 s (bands at 49 k-points) and 10 s (bands at 32 k-points) on 4 vCPUs (AMD EPYC).", "r²SCAN+SOC single point with band energies (12 atoms, 75 k-points, with a search for the band edges over many further k-points): 11 s on 16 vCPUs (AMD EPYC).", "Together these used 9.9 vCPU-minutes.", "Of these, the runs added for a study of the band edges with spin–orbit coupling (methods run: r²SCAN, r²SCAN+SOC) used 5.1 vCPU-minutes.", "A calculation may also rest on runs that weren't added for it."]}}